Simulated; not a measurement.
{"formula": "Rb7N12Se", "space_group": "R-3", "property": "plasma frequency and Fermi velocity", "method": {"name": "r²SCAN", "program": "The DFT code and BoltzTraP2 26.3.1", "known_error": "In our tests on 28 metals, its plasma frequencies missed the measured ones by 13% in the median and were mostly too high, most of all in the magnets Fe and FeSn, at 1.7 and 2.6 times the measured."}, "notes": ["BoltzTraP2 interpolated the bands from 240 irreducible k-points. The sums over the Fermi surface are at 300 K, without spin–orbit coupling. The plasma frequency is Drude's, unscreened. All electrons are taken to have one mean free path λ, which isn't calculated. Correlations that make electrons heavier are left out.", "These are the figures of the magnetic order that is given, and can change much with that order.", "The remaining notes are on the crystal's structure and ground state.", "r²SCAN makes azides too stable beside N₂. So an azide can seem stable though the real one would release energy by giving off N₂.", "r²SCAN can give a metal moments that are too large, or that the real one lacks, and can choose the wrong order."], "values": {"plasma_frequency_eV": 0.88, "rms_fermi_velocity_1e5_m_per_s": 1.25, "resistivity_times_mean_free_path_1e-16_ohm_m2": 86.2, "lowest_plasma_frequency_eV": 0.81, "highest_plasma_frequency_eV": 0.92, "resistivity_times_mean_free_path_along_best_axis_1e-16_ohm_m2": 78.6, "resistivity_times_mean_free_path_along_worst_axis_1e-16_ohm_m2": 107, "spin_polarisation_of_current_percent": 100}, "structure": {"cell": {"a": 14.508, "c": 7.171}, "sites": [["Rb", "3a", 0, 0, 0], ["Rb", "18f", 0.0519, 0.2385, 0.6643], ["N", "18f", 0.0435, 0.2532, 0.2365], ["N", "18f", 0.0467, 0.2392, 0.0779], ["Se", "3b", 0, 0, 0.5]], "relaxed_in": "r²SCAN", "starting_structure": "a calculated one from the Alexandria database"}, "ground_state": {"method": "r²SCAN", "program": "dft", "energy_above_hull_meV_per_atom": 37, "magnetic_order": "ferromagnetic", "kind_of_order_is_decided_in_this_method": false}, "notes_on_the_results": {"notes": ["The plasma frequency is 0.92 eV in the ab plane and 0.81 along c, with a root mean square of 0.88.", "The resistivity times λ is 78.6 × 10⁻¹⁶ Ω m² in the ab plane and 107 along c, with a harmonic mean of 86.2.", "The mean plasma frequency is 0.88 eV for the majority spin and 0.00 eV for the minority spin, which add in squares. In these sums the two spins have 0.42 and 0.00 states per eV and atom. With one relaxation time, the current's spin polarisation is 100%, in favour of the majority spin."]}, "run_times": {"this_property": ["r²SCAN single point with band energies, 5 runs (20 atoms, 640 k-points, spin-polarised): from 72 s (bands at 32 k-points) to 2.8 min (bands at 320 k-points) on 16 vCPUs (Intel Xeon), summing to 10 min.", "BoltzTraP2, band interpolation and Boltzmann transport, 3 runs (20 atoms, 12 bands): from 4 s (32 irreducible k-points) to 5 s (112 irreducible k-points) on 4 vCPUs (AMD EPYC), summing to 13 s.", "Together these used 2.8 vCPU-hours."]}}